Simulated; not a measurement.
{"formula": "YVSeS3", "space_group": "P-1", "property": "electric field gradients and quadrupole couplings", "method": {"name": "r²SCAN+rVV10", "program": "dft", "known_error": "In our tests on 74 crystals, 83 quadrupole couplings of various elements lay typically 10% from the measured ones, and within 25% four times in five, though small ones can be far off."}, "notes": ["The gradients are for atoms at rest. Vzz is the tensor's principal value of largest size. A coupling is the size of eQVzz/h, for the isotope's tabulated quadrupole moment Q (Stone, IAEA, INDC(NDS)-0833, 2021). A site's number counts its element's sites in the structure's order.", "The remaining notes are on the crystal's structure and ground state.", "The gap in r²SCAN+rVV10 is typically 20 to 30% too narrow, by our tests."], "caution": "Some of these results are doubtful; see the notes after them.", "values": {"sites": {"Y": {"Vzz_1e21_V_per_m2": 2.64, "asymmetry": 0.79}, "V": {"Vzz_1e21_V_per_m2": -2.3, "asymmetry": 0.66, "Vzz_axis": "towards a neighbouring Se", "isotope": "51V", "quadrupole_coupling_size_MHz": 2.89, "highest_NQR_line_MHz": 0.59}, "Se": {"Vzz_1e21_V_per_m2": -3.46, "asymmetry": 0.09}, "S1": {"Vzz_1e21_V_per_m2": -1.75, "asymmetry": 0.62, "isotope": "33S", "quadrupole_coupling_size_MHz": 2.94, "highest_NQR_line_MHz": 1.56}, "S2": {"Vzz_1e21_V_per_m2": -1.26, "asymmetry": 0.21, "isotope": "33S", "quadrupole_coupling_size_MHz": 2.11, "highest_NQR_line_MHz": 1.06}, "S3": {"Vzz_1e21_V_per_m2": -1.17, "asymmetry": 0.96, "isotope": "33S", "quadrupole_coupling_size_MHz": 1.96, "highest_NQR_line_MHz": 1.12}}}, "structure": {"cell": {"a": 6.538, "b": 6.71, "c": 6.998, "alpha": 86.5, "beta": 91.49, "gamma": 80.67}, "sites": [["Y", "2i", 0.2044, 0.2006, 0.0601], ["V", "2i", 0.2901, 0.7622, 0.8039], ["Se", "2i", 0.4466, 0.2572, 0.3941], ["S", "2i", 0.0664, 0.0321, 0.7396], ["S", "2i", 0.1043, 0.5243, 0.7812], ["S", "2i", 0.4058, 0.7822, 0.0906]], "relaxed_in": "r²SCAN+rVV10", "starting_structure": "a calculated one from the Open Quantum Materials Database"}, "ground_state": {"method": "r²SCAN+rVV10", "program": "dft", "energy_above_hull_meV_per_atom": 132, "magnetic_order": "none"}, "notes_on_the_results": {"notes": ["By Löwdin's projections, V's d orbitals hold 3.73 electrons, and dxy + dx²−y² − (dxz + dyz)/2 − dz² is −0.15, with z along the axis of Vzz. These counts move charge from anions to cations, so they compare only between sites with like neighbours, and to about 0.03 electron. A positive imbalance makes Vzz more positive, but uneven p orbitals, which aren't counted, often outweigh it.", "Where the asymmetry is near 1, Vzz's sign and axis say little."]}, "run_times": {"this_property": ["r²SCAN+rVV10 single point with electric field gradients (12 atoms, 144 k-points): 15 s on 16 vCPUs (AMD EPYC).", "r²SCAN+rVV10 single point (12 atoms, 144 k-points): 19 s on 16 vCPUs (AMD EPYC).", "Together these used 9.1 vCPU-minutes."]}}